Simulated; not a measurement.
{"formula": "Y4In", "space_group": "C2/m", "property": "magnetic ground state among collinear orders", "method": {"name": "r²SCAN", "program": "dft", "known_error": "On metals with no moment on V to Ni or in an f shell in our tests, it told rightly whether a magnet has a net moment or is an antiferromagnet in 4 of 7, gave moments to 7 of 18 that have no magnetic order, and made weak magnets' moments several times too large. Its competing phases and elements may have used any of our builds. Put on one zero, their energies agreed within 0.13 meV per atom in nine of ten, but about one magnetic run in fifty ended in another state."}, "notes": ["The moments are spins alone, and a site's is that within a sphere whose radius is about 0.4 of its atom's shortest bond.", "A label such as Y1 counts that element's sites, in the structure's order.", "The polarisation is averaged over about 0.1 eV.", "r²SCAN can give a metal moments that are too large, or that the real one lacks, and can choose the wrong order."], "caution": "Some of these results are doubtful; see the notes after them.", "structure": {"cell": {"a": 17.95, "b": 4.902, "c": 6.937, "beta": 100.94}, "sites": [["Y", "2a", 0, 0, 0], ["Y", "2c", 0, 0, 0.5], ["Y", "4i", 0.1928, 0, 0.0986], ["Y", "4i", 0.2017, 0, 0.6005], ["Y", "4i", 0.4003, 0, 0.2074], ["In", "4i", 0.4024, 0, 0.7024]], "relaxed_in": "r²SCAN", "starting_structure": "a calculated one from the Alexandria database"}, "values": {"magnetic_order": "ferromagnetic", "kind_of_order_is_decided_in_this_method": true, "net_moment_μB_per_formula_unit": 1.08, "magnetisation_T": 0.084, "site_moments_μB": {"Y1": 0.39, "Y2": 0.39, "Y4": 0.24, "Y5": 0.06, "In": -0.06}, "spin_polarisation_at_fermi_level_percent": 47, "list_of_orders": [{"order": "parallel spins", "energy_meV_per_magnetic_atom": 0}, {"order": "spins opposed in half of the Y4–Y4 pairs at 3.45 Å and half of the Y5–Y5 pairs at 6.12 Å", "energy_meV_per_magnetic_atom": 25}, {"order": "spins opposed in none of the Y1–Y1 pairs at 4.90 Å and all of the Y5–Y5 pairs at 6.12 Å", "energy_meV_per_magnetic_atom": 28}]}, "ground_state": {"method": "r²SCAN", "program": "dft", "energy_above_hull_meV_per_atom": 71}, "notes_on_the_results": {"notes": ["By their coarse meshes of k-points, the list's energies can be several meV off.", "This is the lowest state found from 14 collinear starts. The list's distances and energies, per magnetic atom, are from rougher runs with fewer k-points, on the structure relaxed from parallel spins. With the two compared states relaxed and with the full k-points, the best other state lies 21 meV per magnetic atom higher. The list leaves out further states, from +29 up. The atoms that count as magnetic here are half of the Y."]}}